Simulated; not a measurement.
{"formula": "FeScF6", "space_group": "Fm-3m", "property": "magnetic ordering temperature, exchange couplings and magnons", "method": {"name": "r²SCAN+U (U = 2.5 eV on Fe) fit to collinear orders' energies, with a classical Monte Carlo", "program": "The DFT code and UppASD 6.0.2", "known_error": "On oxides and fluorides with a U it was mostly too low, and came within a quarter of the measured ordering temperature for 7 of 9 in our first test but only 1 of 11 in a second, where it gave 0.1 to 2 times the measured one, and it was far too high for a ferromagnetic iodide."}, "notes": ["The couplings are from the energies of collinear orders, with the relaxed crystal held. 10 runs were made, in cells of up to 32 atoms. The k-meshes have 16 to 36 points.", "The magnons are from linear spin-wave theory without anisotropy.", "The Curie–Weiss temperature is much rougher than an ordering temperature, and can have the wrong sign where couplings compete.", "A coupling's neighbours are the number of such pairs that an atom of its first site has, on average.", "With the same couplings, quantum spins S would have mean-field and Curie–Weiss temperatures (S + 1)/S times as large as these classical ones.", "With a U the couplings and magnons may still be too strong. Classical spins order too low, which can hide that in the temperature.", "The remaining notes are on the crystal's structure and ground state.", "In our tests on five chlorides and bromides, the gap in r²SCAN with a U was up to 1.5 eV too narrow. We have tested no fluoride, whose gap may be several eV too narrow.", "r²SCAN+U can choose the wrong magnetic order, or give one to a crystal that really has none."], "values": {"neel_temperature_K": 7.2, "mean_field_temperature_K": 9.8, "curie_weiss_temperature_K": -12, "model_keeps_the_order": true, "magnon_bandwidth_meV": 1.1, "fastest_magnon_speed_km_per_s": 0.79, "mean_spins_with_what_they_induce_μB": {"Fe": 5.0}, "chief_couplings": [{"pair": "Fe–Fe", "distance_Å": 5.58, "neighbours": 12, "spins": "half opposed", "J_meV": -0.05}, {"pair": "Fe–Fe", "distance_Å": 7.89, "neighbours": 6, "spins": "opposed", "J_meV": -0.42}]}, "structure": {"cell": {"a": 7.892}, "sites": [["Fe", "4a", 0, 0, 0], ["Sc", "4b", 0.5, 0.5, 0.5], ["F", "24e", 0.2449, 0, 0]], "relaxed_in": "r²SCAN+U (U = 2.5 eV on Fe)", "starting_structure": "a calculated one from the Alexandria database"}, "ground_state": {"method": "r²SCAN+U", "program": "dft", "energy_above_hull_meV_per_atom": 12, "magnetic_order": "antiferromagnetic"}, "notes_on_the_results": {"notes": ["They are fitted to E = −Σ J e·e over pairs of unit vectors, so a positive J favours parallel spins. There are 2 couplings, out to 7.9 Å, which take in those of longer bonds. The fit misses the energies by 0.00 meV per spin, where those energies span 2.8 meV per spin.", "All of one atom's couplings add up to: Fe +2.53 meV. In such a sum each counts as positive where it favours this order. In the model, parallel spins lie 2.8 meV per spin above this order, with the structure held.", "In the model this order is stable against every small turn, so no spiral, canting or other order lies lower."]}, "run_times": {"this_property": ["r²SCAN+U single point, 8 runs (spin-polarised): from 9 s (16 atoms, 32 k-points) to 26 s (32 atoms, 16 k-points) on 4 vCPUs (AMD EPYC), summing to 1.9 min.", "r²SCAN+U single point, 2 runs (32 atoms, 16 k-points, spin-polarised): 7 to 11 s each on 16 vCPUs (AMD EPYC).", "UppASD, classical Heisenberg Monte Carlo temperature scan with the model's ground state and spin waves (2 spins and 18 couplings per cell, supercells of some thousands of spins): 27 s on 16 vCPUs (AMD EPYC).", "Together these used 20 vCPU-minutes."]}}